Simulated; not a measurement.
{"formula": "Fe2CrTi3(PO4)6", "space_group": "P1", "property": "refractive index and optical absorption", "method": {"name": "r²SCAN+U by independent particles, moved to HSE06's gap, without excitons, local fields, phonons or spin–orbit coupling", "program": "dft", "known_error": "We have no test on magnets, and in our tests on 54 other crystals with direct gaps over 1.2 eV, it missed the refractive index measured below the gap by 3% on average."}, "notes": ["HSE06 can hold up moments and open a false gap in a compound that is really a metal, as many with one d electron or a mixed valence are.", "The onsets share the error of HSE06's gap. In our tests on 44 magnetic insulators of 3d metals, HSE06 missed the measured gap, mostly an edge of absorption, by 0.7 eV on average, and was usually too wide.", "Coordinates of k are in the reciprocal axes of the conventional cell.", "The remaining notes are on the crystal's structure and ground state.", "In our tests on oxides, the gap in r²SCAN with a U missed measured ones by 0.5 eV on average, and was about as often too wide as too narrow.", "r²SCAN+U can choose the wrong magnetic order, or give one to a crystal that really has none.", "With a U, an order of the d orbitals can distort a crystal far more than it really does."], "caution": "Some of these results are doubtful; see the notes after them.", "values": {"refractive_index_at_long_wavelengths": 1.87, "electronic_permittivity": 3.51, "refractive_index_at_589_nm": 1.77, "refractive_index_at_589_nm_by_polarisation": {"at 34° from b": 1.65, "at 54° from a": 1.82, "at 57° from b": 1.83}, "birefringence_at_long_wavelengths": 0.193, "birefringence_at_589_nm": 0.174, "abbe_number": null, "onset_of_direct_absorption_at_1_per_μm_eV": 1.54, "onset_above_band_gap_eV": 0.0, "onset_of_direct_absorption_at_10_per_μm_eV": 1.56, "direct_absorption_at_589_nm_per_μm": 0, "efficiency_of_an_ideal_solar_cell_0.5_μm_thick_by_direct_absorption_percent": 13.7}, "structure": {"cell": {"a": 8.428, "b": 8.503, "c": 8.503, "alpha": 60.65, "beta": 60.88, "gamma": 60.9}, "sites": [["Fe", "1a", 0, 0, 0], ["Fe", "1a", 0.4968, 0.4983, 0.4992], ["Cr", "1a", 0.639, 0.6397, 0.64], ["Ti", "1a", 0.1444, 0.1458, 0.1462], ["Ti", "1a", 0.3585, 0.3583, 0.3572], ["Ti", "1a", 0.8554, 0.8542, 0.8538], ["P", "1a", 0.0376, 0.4564, 0.7521], ["P", "1a", 0.2523, 0.9543, 0.5466], ["P", "1a", 0.4543, 0.7526, 0.0346], ["P", "1a", 0.5479, 0.2516, 0.9554], ["P", "1a", 0.7521, 0.0359, 0.4549], ["P", "1a", 0.9526, 0.5455, 0.2528], ["O", "1a", 0.0049, 0.3827, 0.1853], ["O", "1a", 0.0605, 0.2615, 0.9148], ["O", "1a", 0.0888, 0.9327, 0.7415], ["O", "1a", 0.1083, 0.5122, 0.316], ["O", "1a", 0.1838, 0.0055, 0.3839], ["O", "1a", 0.2344, 0.4503, 0.593], ["O", "1a", 0.2564, 0.9138, 0.0589], ["O", "1a", 0.3135, 0.1108, 0.5128], ["O", "1a", 0.3854, 0.1817, 0.0067], ["O", "1a", 0.4106, 0.7594, 0.5555], ["O", "1a", 0.4498, 0.5923, 0.2282], ["O", "1a", 0.4885, 0.6949, 0.8766], ["O", "1a", 0.5137, 0.3123, 0.1116], ["O", "1a", 0.5535, 0.4116, 0.7617], ["O", "1a", 0.5932, 0.2305, 0.4472], ["O", "1a", 0.6129, 0.8266, 0.9857], ["O", "1a", 0.6943, 0.8776, 0.4881], ["O", "1a", 0.7444, 0.0887, 0.935], ["O", "1a", 0.7559, 0.5526, 0.4115], ["O", "1a", 0.8243, 0.9867, 0.6143], ["O", "1a", 0.8804, 0.4901, 0.6915], ["O", "1a", 0.9142, 0.0617, 0.2588], ["O", "1a", 0.9334, 0.7391, 0.0884], ["O", "1a", 0.9881, 0.6153, 0.8235]], "relaxed_in": "r²SCAN+U (U = 2.5 eV on Fe, 1 eV on Cr and 1.4 eV on Ti)", "starting_structure": "a calculated one from the Materials Project"}, "ground_state": {"method": "r²SCAN+U", "program": "dft", "energy_above_hull_meV_per_atom": 4, "magnetic_order": "ferrimagnetic", "kind_of_order_is_decided_in_this_method": false}, "notes_on_the_results": {"notes": ["Every transition is moved up by 0.86 eV, which makes the least direct gap 1.54 eV, as in HSE06. That is also its band gap.", "The transition across r²SCAN+U's least direct gap, at the zone-boundary point k = (0.5, 0.5, 0.5), is weak: its Kane energy 2|p|²/m is 0.07 eV, as a mean over polarisations. No transition at that point up to 3.0 eV higher has a mean Kane energy of 1 eV. But absorption is strong just above that gap, so the transition across the least direct gap doesn't describe the edge.", "Some polarisation reaches 1 per μm at 1.54 eV, and at 1.71 eV all of them do, a spread of 0.17 eV. The first polarisation lies at 35° from b and the last at 56° from a, 74° apart. In between, the strongest absorption falls back to 0.80 per μm, at 1.70 eV.", "Up to 9 eV, the mean ε₂, smoothed, has 5 peaks, of which the lowest in energy and the most prominent are 0.23 at 3.1 eV, 2.5 at 5.0 eV, 2.4 at 6.9 eV and 2.3 at 8.2 eV.", "The mean index rises by 0.1491 from 656 to 486 nm, for an Abbe number of 5.2, which doesn't count, since the crystal absorbs at or near those wavelengths.", "Sunlight (AM1.5G) offers 27.7 mA/cm² above the band gap of 1.54 eV, of which a film 500 nm thick on a mirror, with no reflection at its front, absorbs 12.2. With only the radiative loss of a perfect absorber with that gap, a film's efficiency would be 13.7%. That is as uncertain as the absorption near the edge.", "The shift exceeds the gap that it corrects, so the strength of the absorption near the edge is uncertain. Where that absorption is strong, the index is uncertain too, even at long wavelengths. In a magnet one shift for all transitions is crude, and those within an ion's own shell, which colour many such crystals, are missing.", "The remaining notes are on the crystal's structure and ground state.", "The crystal's structure is within 0.1 Å of space group R3.", "The crystal's relaxation began in space group R3 with 36 atoms in the primitive cell, and didn't keep that symmetry.", "The magnetic order is undecided, since the lowest states are too close to rank with confidence."]}, "run_times": {"this_property": ["HSE06 single point with band energies (36 atoms, 3×3×3 k-mesh, bands at 7 k-points, spin-polarised): 3.1 min on 32 vCPUs (AMD EPYC).", "r²SCAN+U single point with independent-particle optics, 2 runs (36 atoms, 144 k-points, spin-polarised): 17 min (1 k-point for the optics, 75 empty bands) and 2.2 h (129 empty bands) on 16 vCPUs (AMD EPYC).", "Together these used 42 vCPU-hours."]}}